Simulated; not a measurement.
{"material": "monolayer SnS₂ on Pb(111)", "family": "contacts to monolayer semiconductors", "design": {"channel": "SnS2", "contact": "Pb", "face": null}, "system": "monolayer SnS₂ on Pb(111)", "channel": "SnS₂", "contact": "Pb", "contact_structure": "fcc", "contact_face": "(111)", "method": "One unstrained sheet on a slab of the contact, relaxed in r²SCAN+rVV10 by our DFT code, with 0.1 eV of Gaussian smearing, from a structure that the learned potential PET-MAD had chosen and relaxed. The free sheet's HSE06 band edges, with spin–orbit shifts from r²SCAN in VASP, are placed by the electrostatic potential at the sheet's innermost atoms. The values are the cells' weighted mean.", "check_against_measurements": {"summary": "Against published spectra of 18 monolayers on clean conductors (such as those of Bruix et al.), hole barriers were 0.20 eV off (root mean square, and 0.64 at worst), and the change from one channel to another 0.13 eV off, while three monolayer transistors' electron barriers (Xing et al. and Liu et al.) were 0.16 to 0.63 eV under the calculated ones. The change from one contact to another is much less sure: in those spectra it was 0.23 eV off, no better than predicting no change (0.20), and in devices, mostly of thicker flakes that were calculated as one sheet, it was 0.34 eV off against 0.42, a gain that rests on one laboratory's series, with only 5 of 14 large calculated changes measured at half their size or more. One more measured contact gave no result, as its relaxation didn't settle. A later comparison, with one spectrum each of MoSSe, WSSe, PtTe₂, phosphorene, arsenene and PbI₂ (such as that of Sakano et al.), was worse: their hole barriers were 0.38 eV off (0.73 for phosphorene), and a change of channel 0.41 eV, against 0.73 for predicting none. Beyond those, only the dichalcogenides of Mo and W, PtSe₂, InSe and GaSe were compared. The other properties, the metallic compounds and most of the other contacts weren't.", "properties": {"electron barrier": {"bar": "missed, with an error of 0.23 eV in a change of contact in spectra, against 0.20 for predicting no change, though it met the bar in devices and, over all the spectra, for a change of channel", "least_change_taken_as_resolved": "0.45 eV"}, "hole barrier": {"bar": "missed, with an error of 0.23 eV in a change of contact in spectra, against 0.20 for predicting no change, though it met the bar in devices and, over all the spectra, for a change of channel", "least_change_taken_as_resolved": "0.45 eV"}}, "failed": {"a barrier's change between two contacts, against spectra": "an error in a change of 0.23 eV, against a bar of 0.40 and 0.20 for predicting no change, though it beat that against devices"}}, "limits": "This is an ideal, clean and static contact to an undoped sheet, unlike a metal that is evaporated straight onto one. The free sheet's edges are moved rigidly, which leaves out the contact's screening of the gap and the mixing of their states. Barriers read from transistors can be far lower. Only pure Fe, Co and Ni have spin, and no charge density wave is looked for, though a contact's free top layer can relax into one. The sheet can shift one thin slab's work function by up to about 0.3 eV.", "definitions": "The electron barrier is the sheet's conduction edge less the Fermi level, and the hole barrier the Fermi level less its valence edge. The spacing is between the two facing planes of atoms. The work of separation parts the two without letting either relax.", "free_sheet": {"structure": "1T", "lattice_A": [3.655, 3.655], "ionisation_energy_eV": 7.399, "electron_affinity_eV": 4.935}, "values": {"electron_barrier_eV": 0.163, "hole_barrier_eV": 2.3, "work_function_of_slab_underside_eV": 3.891, "vacuum_level_change_on_adding_sheet_eV": 1.211, "rigid_work_of_separation_J_per_m2": 0.508, "spacing_between_outer_planes_A": 2.994}, "cells": [{"contact_thickness": "4 planes", "contact_strains": [0.0025, 0.0025], "area_A2": 138.85, "weight": 0.5, "values": {"electron_barrier_eV": 0.188, "hole_barrier_eV": 2.276, "work_function_of_slab_underside_eV": 4.047, "vacuum_level_change_on_adding_sheet_eV": 1.081, "rigid_work_of_separation_J_per_m2": 0.435, "spacing_between_outer_planes_A": 3.105}, "largest_force_eV_per_A": 0.011, "structure_from_learned_potential": {"cell_A": [[-0.0, 12.662, 0.0], [-10.966, -6.331, 0.0], [0.0, 0.0, 28.661]], "symbols": ["Sn", "S", "S", "Sn", "S", "S", "Sn", "S", "S", "Sn", "S", "S", "Sn", "S", "S", "Sn", "S", "S", "Sn", "S", "S", "Sn", "S", "S", "Sn", "S", "S", "Sn", "S", "S", "Sn", "S", "S", "Sn", "S", "S", "Pb", "Pb", "Pb", "Pb", "Pb", "Pb", "Pb", "Pb", "Pb", "Pb", "Pb", "Pb", "Pb", "Pb", "Pb", "Pb", "Pb", "Pb", "Pb", "Pb", "Pb", "Pb", "Pb", "Pb", "Pb", "Pb", "Pb", "Pb", "Pb", "Pb", "Pb", "Pb", "Pb", "Pb", "Pb", "Pb", "Pb", "Pb", "Pb", "Pb", "Pb", "Pb", "Pb", "Pb", "Pb", "Pb", "Pb", "Pb", "Pb", "Pb", "Pb", "Pb"], "positions_A": [[-15.09, 4.353, 20.194], [-15.1, 6.46, 21.654], [-13.273, 5.414, 18.671], [-11.441, 4.351, 20.171], [-11.442, 6.455, 21.641], [-9.604, 5.403, 18.669], [-13.275, 7.516, 20.195], [-13.272, 9.62, 21.661], [-11.44, 8.572, 18.682], [-15.098, 10.684, 20.203], [-15.091, 12.795, 21.661], [-13.274, 11.733, 18.686], [-9.615, 7.511, 20.19], [-9.613, 9.62, 21.65], [-7.774, 8.567, 18.692], [-11.452, 10.673, 20.205], [-11.439, 12.79, 21.654], [-9.622, 11.728, 18.696], [-13.266, 13.843, 20.195], [-13.261, 15.961, 21.642], [-11.448, 14.893, 18.672], [-5.946, 7.513, 20.203], [-5.954, 9.631, 21.652], [-4.133, 8.573, 18.684], [-7.786, 10.682, 20.204], [-7.792, 12.794, 21.653], [-5.962, 11.749, 18.696], [-9.619, 13.852, 20.196], [-9.62, 15.964, 21.643], [-7.789, 14.9, 18.688], [-5.962, 13.862, 20.207], [-5.965, 15.964, 21.662], [-4.131, 14.909, 18.687], [-7.785, 17.022, 20.196], [-7.788, 19.129, 21.652], [-5.953, 18.062, 18.685], [-0.009, 0.0, 15.576], [-0.842, 3.417, 15.568], [-3.371, 0.96, 15.572], [-5.893, -1.49, 15.601], [-8.455, -3.884, 15.596], [-1.662, 6.821, 15.57], [-4.21, 4.385, 15.531], [-6.731, 1.95, 15.57], [-9.25, -0.466, 15.603], [-2.514, 10.215, 15.58], [-5.062, 7.786, 15.565], [-7.601, 5.369, 15.57], [-10.109, 2.934, 15.578], [-9.56, 4.87, 12.788], [-10.403, -4.383, 12.788], [-1.968, -0.487, 12.788], [-4.499, 9.74, 12.788], [-7.029, 7.305, 12.788], [-0.281, 5.357, 12.788], [-2.812, 2.922, 12.788], [-5.342, 0.487, 12.788], [-7.873, -1.948, 12.788], [-1.125, 8.766, 12.788], [-3.655, 6.331, 12.788], [-6.186, 3.896, 12.788], [-8.716, 1.461, 12.788], [-8.154, 3.409, 9.746], [-8.997, 6.818, 9.746], [-0.562, 10.714, 9.746], [-3.093, 8.279, 9.746], [-5.623, 5.844, 9.746], [-9.841, -2.435, 9.746], [-1.406, 1.461, 9.746], [-3.936, -0.974, 9.746], [-6.467, -3.409, 9.746], [-10.684, 0.974, 9.746], [-2.249, 4.87, 9.746], [-4.78, 2.435, 9.746], [-7.31, 0.0, 9.746], [-6.748, 1.948, 7.0], [-7.592, 5.357, 7.0], [-10.122, 2.922, 7.0], [-1.687, 6.818, 7.0], [-4.218, 4.383, 7.0], [-8.435, -3.896, 7.0], [0.0, 0.0, 7.0], [-2.53, 10.227, 7.0], [-5.061, 7.792, 7.0], [-9.279, -0.487, 7.0], [-0.844, 3.409, 7.0], [-3.374, 0.974, 7.0], [-5.905, -1.461, 7.0]]}, "structure_after_dft": {"cell_A": [[-0.0, 12.662, 0.0], [-10.966, -6.331, 0.0], [0.0, 0.0, 28.661]], "symbols": ["Sn", "S", "S", "Sn", "S", "S", "Sn", "S", "S", "Sn", "S", "S", "Sn", "S", "S", "Sn", "S", "S", "Sn", "S", "S", "Sn", "S", "S", "Sn", "S", "S", "Sn", "S", "S", "Sn", "S", "S", "Sn", "S", "S", "Pb", "Pb", "Pb", "Pb", "Pb", "Pb", "Pb", "Pb", "Pb", "Pb", "Pb", "Pb", "Pb", "Pb", "Pb", "Pb", "Pb", "Pb", "Pb", "Pb", "Pb", "Pb", "Pb", "Pb", "Pb", "Pb", "Pb", "Pb", "Pb", "Pb", "Pb", "Pb", "Pb", "Pb", "Pb", "Pb", "Pb", "Pb", "Pb", "Pb", "Pb", "Pb", "Pb", "Pb", "Pb", "Pb", "Pb", "Pb", "Pb", "Pb", "Pb", "Pb"], "positions_A": [[-15.09, 4.352, 20.174], [-15.095, 6.459, 21.632], [-13.278, 5.41, 18.644], [-11.442, 4.351, 20.139], [-11.445, 6.453, 21.614], [-9.607, 5.409, 18.643], [-13.274, 7.516, 20.16], [-13.273, 9.618, 21.635], [-11.436, 8.578, 18.661], [-15.098, 10.682, 20.174], [-15.09, 12.793, 21.636], [-13.267, 11.732, 18.662], [-9.615, 7.511, 20.168], [-9.619, 9.618, 21.642], [-7.781, 8.582, 18.684], [-11.45, 10.676, 20.185], [-11.441, 12.792, 21.634], [-9.608, 11.73, 18.689], [-13.267, 13.843, 20.165], [-13.258, 15.96, 21.618], [-11.441, 14.892, 18.647], [-5.95, 7.512, 20.184], [-5.95, 9.626, 21.644], [-4.139, 8.575, 18.664], [-7.786, 10.68, 20.209], [-7.79, 12.798, 21.646], [-5.97, 11.738, 18.69], [-9.619, 13.851, 20.178], [-9.621, 15.966, 21.619], [-7.787, 14.893, 18.669], [-5.96, 13.858, 20.189], [-5.964, 15.965, 21.637], [-4.139, 14.903, 18.662], [-7.785, 17.018, 20.164], [-7.79, 19.126, 21.631], [-5.956, 18.071, 18.662], [-0.018, 0.003, 15.552], [-0.85, 3.408, 15.557], [-3.381, 0.949, 15.553], [-5.901, -1.475, 15.586], [-8.453, -3.886, 15.58], [-1.662, 6.823, 15.551], [-4.214, 4.383, 15.536], [-6.744, 1.953, 15.563], [-9.266, -0.477, 15.585], [-2.518, 10.207, 15.552], [-5.06, 7.792, 15.557], [-7.603, 5.378, 15.551], [-10.103, 2.94, 15.554], [-9.56, 4.87, 12.756], [-10.403, -4.383, 12.756], [-1.968, -0.487, 12.756], [-4.499, 9.74, 12.756], [-7.029, 7.305, 12.756], [-0.281, 5.357, 12.756], [-2.812, 2.922, 12.756], [-5.342, 0.487, 12.756], [-7.873, -1.948, 12.756], [-1.125, 8.766, 12.756], [-3.655, 6.331, 12.756], [-6.186, 3.896, 12.756], [-8.716, 1.461, 12.756], [-8.154, 3.409, 9.804], [-8.997, 6.818, 9.804], [-0.562, 10.714, 9.804], [-3.093, 8.279, 9.804], [-5.623, 5.844, 9.804], [-9.841, -2.435, 9.804], [-1.406, 1.461, 9.804], [-3.936, -0.974, 9.804], [-6.467, -3.409, 9.804], [-10.684, 0.974, 9.804], [-2.249, 4.87, 9.804], [-4.78, 2.435, 9.804], [-7.31, 0.0, 9.804], [-6.748, 1.948, 7.048], [-7.592, 5.357, 7.048], [-10.122, 2.922, 7.048], [-1.687, 6.818, 7.048], [-4.218, 4.383, 7.048], [-8.435, -3.896, 7.048], [0.0, 0.0, 7.048], [-2.53, 10.227, 7.048], [-5.061, 7.792, 7.048], [-9.279, -0.487, 7.048], [-0.844, 3.409, 7.048], [-3.374, 0.974, 7.048], [-5.905, -1.461, 7.048]]}}, {"contact_thickness": "5 planes", "contact_strains": [0.0025, 0.0025], "area_A2": 138.85, "weight": 0.5, "values": {"electron_barrier_eV": 0.139, "hole_barrier_eV": 2.324, "work_function_of_slab_underside_eV": 3.735, "vacuum_level_change_on_adding_sheet_eV": 1.342, "rigid_work_of_separation_J_per_m2": 0.58, "spacing_between_outer_planes_A": 2.883}, "largest_force_eV_per_A": 0.03, "structure_from_learned_potential": {"cell_A": [[-0.0, 12.662, 0.0], [-10.966, -6.331, 0.0], [0.0, 0.0, 31.413]], "symbols": ["Sn", "S", "S", "Sn", "S", "S", "Sn", "S", "S", "Sn", "S", "S", "Sn", "S", "S", "Sn", "S", "S", "Sn", "S", "S", "Sn", "S", "S", "Sn", "S", "S", "Sn", "S", "S", "Sn", "S", "S", "Sn", "S", "S", "Pb", "Pb", "Pb", "Pb", "Pb", "Pb", "Pb", "Pb", "Pb", "Pb", "Pb", "Pb", "Pb", "Pb", "Pb", "Pb", "Pb", "Pb", "Pb", "Pb", "Pb", "Pb", "Pb", "Pb", "Pb", "Pb", "Pb", "Pb", "Pb", "Pb", "Pb", "Pb", "Pb", "Pb", "Pb", "Pb", "Pb", "Pb", "Pb", "Pb", "Pb", "Pb", "Pb", "Pb", "Pb", "Pb", "Pb", "Pb", "Pb", "Pb", "Pb", "Pb", "Pb", "Pb", "Pb", "Pb", "Pb", "Pb", "Pb", "Pb", "Pb", "Pb", "Pb", "Pb", "Pb"], "positions_A": [[-13.337, 2.203, 22.944], [-13.337, 4.311, 24.4], [-11.503, 3.245, 21.426], [-9.679, 2.212, 22.954], [-9.683, 4.312, 24.413], [-7.849, 3.252, 21.43], [-11.503, 5.363, 22.945], [-11.507, 7.475, 24.405], [-9.677, 6.411, 21.431], [-13.34, 8.519, 22.95], [-13.332, 10.634, 24.404], [-11.5, 9.579, 21.446], [-7.848, 5.359, 22.954], [-7.846, 7.475, 24.411], [-6.031, 6.415, 21.426], [-9.666, 8.52, 22.956], [-9.678, 10.639, 24.403], [-7.854, 9.584, 21.433], [-11.509, 11.698, 22.956], [-11.51, 13.805, 24.405], [-9.68, 12.753, 21.442], [-4.207, 5.356, 22.951], [-4.191, 7.471, 24.405], [-2.374, 6.41, 21.438], [-6.017, 8.522, 22.946], [-6.021, 10.638, 24.4], [-4.198, 9.578, 21.42], [-7.846, 11.699, 22.948], [-7.856, 13.8, 24.409], [-6.025, 12.754, 21.422], [-4.198, 11.691, 22.933], [-4.199, 13.798, 24.402], [-2.363, 12.747, 21.424], [-6.032, 14.858, 22.95], [-6.022, 16.966, 24.413], [-4.193, 15.914, 21.431], [-0.006, 0.012, 18.374], [-0.857, 3.414, 18.404], [-3.384, 0.968, 18.38], [-5.901, -1.469, 18.376], [-8.426, -3.906, 18.383], [-1.679, 6.827, 18.389], [-4.215, 4.379, 18.367], [-6.756, 1.938, 18.362], [-9.271, -0.499, 18.392], [-2.53, 10.236, 18.386], [-5.049, 7.789, 18.376], [-7.589, 5.354, 18.332], [-10.127, 2.931, 18.36], [-9.56, 4.87, 15.569], [-10.403, -4.383, 15.569], [-1.968, -0.487, 15.569], [-4.499, 9.74, 15.569], [-7.029, 7.305, 15.569], [-0.281, 5.357, 15.569], [-2.812, 2.922, 15.569], [-5.342, 0.487, 15.569], [-7.873, -1.948, 15.569], [-1.125, 8.766, 15.569], [-3.655, 6.331, 15.569], [-6.186, 3.896, 15.569], [-8.716, 1.461, 15.569], [-8.154, 3.409, 12.689], [-8.997, 6.818, 12.689], [-0.562, 10.714, 12.689], [-3.093, 8.279, 12.689], [-5.623, 5.844, 12.689], [-9.841, -2.435, 12.689], [-1.406, 1.461, 12.689], [-3.936, -0.974, 12.689], [-6.467, -3.409, 12.689], [-10.684, 0.974, 12.689], [-2.249, 4.87, 12.689], [-4.78, 2.435, 12.689], [-7.31, 0.0, 12.689], [-6.748, 1.948, 9.736], [-7.592, 5.357, 9.736], [-10.122, 2.922, 9.736], [-1.687, 6.818, 9.736], [-4.218, 4.383, 9.736], [-8.435, -3.896, 9.736], [0.0, 0.0, 9.736], [-2.53, 10.227, 9.736], [-5.061, 7.792, 9.736], [-9.279, -0.487, 9.736], [-0.844, 3.409, 9.736], [-3.374, 0.974, 9.736], [-5.905, -1.461, 9.736], [-5.342, 0.487, 7.0], [-6.186, 3.896, 7.0], [-8.716, 1.461, 7.0], [-0.281, 5.357, 7.0], [-2.812, 2.922, 7.0], [-7.029, 7.305, 7.0], [-9.56, 4.87, 7.0], [-1.125, 8.766, 7.0], [-3.655, 6.331, 7.0], [-7.873, -1.948, 7.0], [-10.403, -4.383, 7.0], [-1.968, -0.487, 7.0], [-4.499, 9.74, 7.0]]}, "structure_after_dft": {"cell_A": [[-0.0, 12.662, 0.0], [-10.966, -6.331, 0.0], [0.0, 0.0, 31.413]], "symbols": ["Sn", "S", "S", "Sn", "S", "S", "Sn", "S", "S", "Sn", "S", "S", "Sn", "S", "S", "Sn", "S", "S", "Sn", "S", "S", "Sn", "S", "S", "Sn", "S", "S", "Sn", "S", "S", "Sn", "S", "S", "Sn", "S", "S", "Pb", "Pb", "Pb", "Pb", "Pb", "Pb", "Pb", "Pb", "Pb", "Pb", "Pb", "Pb", "Pb", "Pb", "Pb", "Pb", "Pb", "Pb", "Pb", "Pb", "Pb", "Pb", "Pb", "Pb", "Pb", "Pb", "Pb", "Pb", "Pb", "Pb", "Pb", "Pb", "Pb", "Pb", "Pb", "Pb", "Pb", "Pb", "Pb", "Pb", "Pb", "Pb", "Pb", "Pb", "Pb", "Pb", "Pb", "Pb", "Pb", "Pb", "Pb", "Pb", "Pb", "Pb", "Pb", "Pb", "Pb", "Pb", "Pb", "Pb", "Pb", "Pb", "Pb", "Pb", "Pb"], "positions_A": [[-13.335, 2.203, 22.77], [-13.339, 4.315, 24.217], [-11.501, 3.245, 21.244], [-9.678, 2.215, 22.797], [-9.684, 4.32, 24.248], [-7.855, 3.25, 21.243], [-11.497, 5.367, 22.772], [-11.505, 7.472, 24.254], [-9.671, 6.436, 21.255], [-13.337, 8.519, 22.806], [-13.337, 10.63, 24.269], [-11.497, 9.595, 21.318], [-7.843, 5.361, 22.786], [-7.83, 7.478, 24.251], [-6.015, 6.412, 21.241], [-9.662, 8.523, 22.819], [-9.668, 10.64, 24.27], [-7.866, 9.594, 21.27], [-11.508, 11.698, 22.845], [-11.513, 13.82, 24.257], [-9.695, 12.743, 21.298], [-4.205, 5.354, 22.801], [-4.186, 7.478, 24.236], [-2.355, 6.395, 21.287], [-6.014, 8.522, 22.765], [-6.01, 10.637, 24.222], [-4.194, 9.574, 21.215], [-7.845, 11.702, 22.797], [-7.855, 13.803, 24.252], [-6.038, 12.756, 21.232], [-4.195, 11.694, 22.74], [-4.2, 13.787, 24.232], [-2.35, 12.766, 21.237], [-6.032, 14.859, 22.78], [-6.021, 16.96, 24.253], [-4.181, 15.914, 21.266], [-0.024, 0.019, 18.38], [-0.853, 3.408, 18.386], [-3.409, 0.97, 18.381], [-5.898, -1.491, 18.388], [-8.421, -3.912, 18.371], [-1.668, 6.839, 18.384], [-4.216, 4.385, 18.368], [-6.76, 1.925, 18.368], [-9.272, -0.502, 18.384], [-2.525, 10.248, 18.385], [-5.028, 7.794, 18.382], [-7.586, 5.358, 18.348], [-10.12, 2.943, 18.361], [-9.56, 4.87, 15.581], [-10.403, -4.383, 15.581], [-1.968, -0.487, 15.581], [-4.499, 9.74, 15.581], [-7.029, 7.305, 15.581], [-0.281, 5.357, 15.581], [-2.812, 2.922, 15.581], [-5.342, 0.487, 15.581], [-7.873, -1.948, 15.581], [-1.125, 8.766, 15.581], [-3.655, 6.331, 15.581], [-6.186, 3.896, 15.581], [-8.716, 1.461, 15.581], [-8.154, 3.409, 12.761], [-8.997, 6.818, 12.761], [-0.562, 10.714, 12.761], [-3.093, 8.279, 12.761], [-5.623, 5.844, 12.761], [-9.841, -2.435, 12.761], [-1.406, 1.461, 12.761], [-3.936, -0.974, 12.761], [-6.467, -3.409, 12.761], [-10.684, 0.974, 12.761], [-2.249, 4.87, 12.761], [-4.78, 2.435, 12.761], [-7.31, 0.0, 12.761], [-6.748, 1.948, 9.872], [-7.592, 5.357, 9.872], [-10.122, 2.922, 9.872], [-1.687, 6.818, 9.872], [-4.218, 4.383, 9.872], [-8.435, -3.896, 9.872], [0.0, 0.0, 9.872], [-2.53, 10.227, 9.872], [-5.061, 7.792, 9.872], [-9.279, -0.487, 9.872], [-0.844, 3.409, 9.872], [-3.374, 0.974, 9.872], [-5.905, -1.461, 9.872], [-5.342, 0.487, 7.174], [-6.186, 3.896, 7.174], [-8.716, 1.461, 7.174], [-0.281, 5.357, 7.174], [-2.812, 2.922, 7.174], [-7.029, 7.305, 7.174], [-9.56, 4.87, 7.174], [-1.125, 8.766, 7.174], [-3.655, 6.331, 7.174], [-7.873, -1.948, 7.174], [-10.403, -4.383, 7.174], [-1.968, -0.487, 7.174], [-4.499, 9.74, 7.174]]}}], "notes_on_the_results": {"notes": ["in the slab's own method the sheet's conduction edge lies at −0.07 eV from the Fermi level, so with 0.1 eV of smearing electrons enter that band and hold the Fermi level there; the electron barrier uses HSE06's edge with its spin–orbit shift, which lies at +0.23 eV from that one"]}, "run_times": ["starting structure from the learned potential PET-MAD, 2 runs (88 to 101 atoms): 29 to 32 s each on 16 vCPUs (AMD EPYC).", "r²SCAN+rVV10 relaxation in our DFT code (88 atoms): 762 s on 16 vCPUs (Intel Xeon).", "r²SCAN+rVV10 single point in our DFT code, 2 runs (88 to 101 atoms): 111 to 216 s each on 60 vCPUs (AMD EPYC, Intel Xeon).", "r²SCAN+rVV10 single points on the whole and its two parts in our DFT code (88 atoms): 364 s on 16 vCPUs (Intel Xeon).", "r²SCAN+rVV10 relaxation in our DFT code (101 atoms): 482 s on 60 vCPUs (Intel Xeon).", "r²SCAN+rVV10 single points on the whole and its two parts in our DFT code (101 atoms): 244 s on 60 vCPUs (AMD EPYC)."]}